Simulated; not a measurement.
{"material": "amorphous SiO₂/largely crystalline HfO₂ with an oxide layer of 50% Nb and 50% Sn", "family": "dipole layers between amorphous silica and largely crystalline hafnia", "design": {"dopant": "Sn", "codopant": "Nb", "share": 50}, "added_cations_1e14_per_cm2": {"Nb": 3.63, "Sn": 3.63}, "method": "Learned potentials made this structure. NEP89 quenched the two films, and PET-MAD relaxed them, and then, with every mass set to 25 u, melted the middle of the stack at 5000 K, held it at 3200 K for 4.5 ps, cooled it to 1400 K in 9 ps and then to 100 K, and relaxed it. r²SCAN at 500 eV (PAW, Γ point, dipole correction) then relaxed it for up to 12 steps, towards 0.12 eV/Å. Atoms tagged 0 stayed where the potentials put them, and those tagged 2 moved as one body. The undoped stacks' and crystalline oxides' values were calculated beforehand in the DFT code, with the same PAW files. A threshold shift is the vacuum step of a blank, which is the same stack with a layer of HfO₂, less this stack's.", "check_against_measurements": "This method missed its check: for six elements, differences between mean shifts were 0.32 V off, where 0.25 was allowed and predicting no change gives 0.44. That supports a large change's direction, and not its size. The other quantities are unchecked. No measured shift was compared for Nb. No measured shift was compared for Sn.", "limits": "There is no silicon channel, gate metal or fixed charge, and the layer was put at the interface by hand. The potentials have no explicit long-range electrostatics. PET-MAD's energies favour large dipoles more than r²SCAN's do, so it probably exaggerates differences between layers. The slab's free faces can set its gap. The melt's height is fixed by an assumed volume for each oxide, which the added thickness mostly repeats.", "note": "This is one small glass. Its step scatters from glass to glass by 0.6 to 1.2 V, depending on the layer, so only the mean of many is a prediction. A state's shares are as the DFT code divides it among the atoms, and another division would give other shares.", "zero_of_the_shifts": "The blank only adds HfO₂ to HfO₂, which should shift nothing, yet its vacuum step lies 0.26 ± 0.05 V from that of the stack with no layer, for an unknown cause. So the zero of these shifts is unsure by about that much, and those from the blank were mostly more negative than the measured ones. This layer's mean shift is negative from the blank and positive from the stack with no layer, so the calculation doesn't show which way it moves a threshold.", "threshold_shift_of_all_cells_V": {"mean": -0.095, "standard_error": 0.073, "cells": 119, "mean_from_the_stack_with_no_layer": 0.182}, "r2SCAN": {"vacuum_step_hafnia_less_silica_eV": -2.253, "slab_gap_eV": 3.433, "highest_filled_state_shares": {"Si": 0.02, "O": 0.96, "Hf": 0.01, "Nb": 0.0, "Sn": 0.01}, "lowest_empty_state_shares": {"Si": 0.01, "O": 0.32, "Hf": 0.04, "Nb": 0.63, "Sn": 0.01}, "threshold_shift_V": -0.052, "largest_force_left_eV_per_angstrom": 0.371, "dopants": {"Nb": {"effective_coordination_number": 4.71, "oxygen_bond_angstrom": 1.939, "share_of_its_oxygens_on_Si": 0.35, "share_of_its_oxygens_on_Hf": 0.45}, "Sn": {"effective_coordination_number": 5.12, "oxygen_bond_angstrom": 2.045, "share_of_its_oxygens_on_Si": 0.55, "share_of_its_oxygens_on_Hf": 0.4}}, "Si_O_Si_bridges": 36, "oxygens_on_one_Si": 24, "O_O_bonds": 0}, "structure_from_the_learned_potentials": {"cell_angstrom": [10.5, 10.5, 30.0], "elements": "Si O Si Si Si O O Si O O Si O O O O O Si O Si O O O O Si O Si Si O O O O Si O O O Si Si Si O O O Si Si Si Si O Si O O O O O O Si O O Si O O O O O O O O O Si O O Si O O Hf Hf O O O O Hf O Hf O O O O O O O Hf O O O O Hf Hf O O O Hf Hf O O Hf Hf O O O Hf O O O O O O O Hf Hf O Hf O O O O O O O O Hf O Hf O Hf Hf O O Hf O Hf O Hf O Hf Hf O Nb Nb Sn Sn O O O Nb O O O O O O O O Sn Nb O O O O O O O Sn", "tags": "00010100000110000111010101100011010000111011011010101100001101001110101121222121112211121121222212212221221122112221221111221112121121122122111111111111111111111111111111", "positions_angstrom": [[4.517, 4.554, 6.35], [3.075, 4.313, 7.043], [4.161, 9.939, 6.367], [5.469, 10.332, 11.204], [8.043, 7.101, 6.432], [4.309, 0.567, 10.357], [4.951, 3.144, 5.693], [3.866, 0.668, 8.848], [1.1, 3.578, 8.71], [8.564, 9.489, 8.798], [5.426, 1.963, 6.71], [9.601, 0.054, 11.013], [9.581, 7.223, 13.306], [9.339, 2.092, 8.438], [1.422, 2.11, 6.602], [8.844, 5.83, 5.836], [1.598, 0.598, 7.183], [3.033, 7.245, 10.58], [3.64, 9.331, 15.05], [6.96, 0.056, 10.581], [9.036, 8.365, 6.494], [4.851, 6.238, 12.08], [6.899, 2.22, 7.276], [8.102, 8.034, 12.93], [2.257, 0.732, 8.661], [4.662, 7.215, 10.781], [8.341, 9.725, 10.395], [7.51, 6.721, 7.93], [4.508, 1.939, 8.064], [8.569, 0.456, 6.541], [2.087, 7.198, 13.114], [1.723, 7.511, 11.523], [5.689, 4.797, 7.456], [6.145, 3.332, 12.386], [2.621, 10.382, 6.147], [6.006, 6.187, 8.229], [9.541, 4.578, 6.551], [8.461, 1.982, 7.056], [4.999, 2.444, 14.583], [5.569, 6.337, 9.763], [7.818, 4.484, 14.509], [9.264, 9.726, 7.331], [5.959, 2.011, 13.316], [2.14, 5.445, 16.574], [1.624, 3.633, 7.157], [0.421, 6.567, 11.188], [0.438, 10.313, 11.94], [5.227, 0.574, 5.895], [8.213, 8.375, 11.326], [0.638, 4.596, 6.292], [6.118, 4.154, 16.721], [5.017, 7.252, 7.508], [10.452, 9.872, 13.437], [7.303, 4.17, 20.092], [9.304, 4.631, 8.185], [4.519, 5.859, 5.358], [5.155, 7.275, 5.881], [0.322, 10.137, 7.376], [5.21, 8.715, 11.056], [5.377, 0.684, 12.578], [6.736, 7.377, 5.498], [1.332, 9.086, 11.358], [4.384, 8.617, 5.46], [4.37, 9.854, 8.006], [8.35, 5.47, 11.842], [9.822, 3.412, 10.651], [9.849, 5.879, 12.258], [8.979, 3.137, 6.035], [8.382, 0.811, 16.244], [10.008, 3.449, 9.07], [7.395, 1.484, 13.858], [6.883, 7.119, 13.429], [3.787, 2.903, 23.121], [0.596, 9.181, 19.347], [9.03, 1.492, 22.636], [3.789, 1.53, 24.596], [2.04, 4.021, 22.819], [3.689, 2.458, 20.928], [0.288, 2.906, 23.117], [0.09, 5.289, 20.129], [5.568, 1.821, 20.367], [4.54, 0.122, 20.038], [5.536, 1.492, 22.635], [3.785, 6.79, 24.566], [2.153, 0.144, 18.84], [1.036, 4.99, 17.677], [4.544, 8.891, 18.162], [2.042, 9.277, 22.807], [4.996, 7.091, 17.352], [0.178, 7.865, 20.984], [7.288, 4.351, 24.64], [9.456, 7.639, 18.758], [3.784, 4.348, 24.642], [0.291, 8.161, 23.088], [5.536, 5.499, 24.205], [9.036, 4.018, 22.825], [7.25, 5.411, 21.145], [3.793, 9.586, 24.626], [9.04, 0.236, 24.213], [0.61, 8.12, 14.738], [5.535, 4.018, 22.829], [0.29, 4.351, 24.634], [7.29, 8.157, 23.092], [4.007, 0.389, 17.894], [0.287, 6.79, 24.559], [5.533, 6.746, 22.613], [3.789, 2.377, 17.175], [8.876, 6.667, 20.462], [5.545, 9.275, 22.81], [2.04, 6.75, 22.609], [5.015, 5.305, 14.464], [7.094, 9.198, 18.01], [7.285, 1.532, 24.597], [0.292, 9.588, 24.626], [0.29, 1.532, 24.586], [5.765, 8.963, 19.904], [3.792, 8.158, 23.089], [7.285, 6.791, 24.568], [9.202, 1.101, 20.591], [4.228, 7.893, 20.951], [9.916, 1.932, 13.988], [0.164, 2.6, 21.022], [9.032, 6.747, 22.61], [7.294, 9.587, 24.631], [7.487, 2.782, 20.988], [1.877, 7.673, 19.007], [8.368, 4.866, 19.077], [2.039, 5.499, 24.198], [8.86, 2.255, 18.944], [7.285, 2.904, 23.122], [2.652, 4.292, 15.533], [5.129, 5.933, 20.753], [9.037, 5.498, 24.2], [5.828, 6.885, 19.187], [7.199, 0.314, 20.299], [5.543, 0.236, 24.214], [2.043, 1.494, 22.634], [1.758, 6.39, 20.445], [9.04, 9.276, 22.808], [2.043, 0.236, 24.211], [5.88, 1.394, 18.298], [1.883, 1.585, 20.395], [8.493, 7.982, 17.071], [0.17, 4.676, 13.002], [4.444, 3.599, 15.973], [8.836, 0.465, 14.497], [0.053, 2.828, 12.369], [6.627, 5.166, 12.991], [4.157, 8.952, 13.554], [9.2, 6.324, 16.163], [1.164, 2.639, 18.784], [10.302, 3.855, 18.594], [9.704, 9.011, 15.854], [1.531, 6.706, 15.776], [7.932, 9.396, 13.776], [2.032, 9.397, 15.131], [3.337, 5.246, 20.527], [5.744, 3.947, 19.713], [6.851, 6.734, 16.669], [9.48, 10.298, 18.856], [7.743, 0.63, 18.106], [7.947, 4.91, 16.256], [9.293, 3.753, 16.928], [7.392, 8.071, 20.953], [3.615, 5.656, 17.321], [1.181, 1.27, 11.914], [4.269, 10.472, 15.961], [0.504, 0.066, 20.848], [4.093, 7.826, 15.683], [4.082, 6.936, 13.806]]}, "structure_after_r2SCAN": {"cell_angstrom": [10.5, 10.5, 30.0], "elements": "Si O Si Si Si O O Si O O Si O O O O O Si O Si O O O O Si O Si Si O O O O Si O O O Si Si Si O O O Si Si Si Si O Si O O O O O O Si O O Si O O O O O O O O O Si O O Si O O Hf Hf O O O O Hf O Hf O O O O O O O Hf O O O O Hf Hf O O O Hf Hf O O Hf Hf O O O Hf O O O O O O O Hf Hf O Hf O O O O O O O O Hf O Hf O Hf Hf O O Hf O Hf O Hf O Hf Hf O Nb Nb Sn Sn O O O Nb O O O O O O O O Sn Nb O O O O O O O Sn", "tags": "00010100000110000111010101100011010000111011011010101100001101001110101121222121112211121121222212212221221122112221221111221112121121122122111111111111111111111111111111", "positions_angstrom": [[4.517, 4.554, 6.35], [3.075, 4.313, 7.043], [4.161, 9.939, 6.367], [5.531, 10.367, 11.209], [8.043, 7.101, 6.432], [4.351, 0.579, 10.359], [4.951, 3.144, 5.693], [3.866, 0.668, 8.848], [1.1, 3.578, 8.71], [8.564, 9.489, 8.798], [5.426, 1.963, 6.71], [9.647, 0.071, 11.043], [9.751, 7.194, 13.12], [9.339, 2.092, 8.438], [1.422, 2.11, 6.602], [8.844, 5.83, 5.836], [1.598, 0.598, 7.183], [3.133, 7.238, 10.462], [3.857, 9.215, 15.165], [7.01, 0.09, 10.565], [9.036, 8.365, 6.494], [4.884, 6.263, 12.112], [6.899, 2.22, 7.276], [8.282, 8.027, 12.845], [2.257, 0.732, 8.661], [4.732, 7.24, 10.8], [8.388, 9.76, 10.385], [7.51, 6.721, 7.93], [4.508, 1.939, 8.064], [8.569, 0.456, 6.541], [2.073, 7.337, 12.901], [1.768, 7.54, 11.298], [5.689, 4.797, 7.456], [6.406, 3.337, 12.357], [2.621, 10.382, 6.147], [6.006, 6.187, 8.229], [9.541, 4.578, 6.551], [8.461, 1.982, 7.056], [5.738, 2.433, 14.71], [5.638, 6.357, 9.784], [8.289, 4.636, 14.334], [9.264, 9.726, 7.331], [6.38, 1.975, 13.247], [2.81, 5.277, 16.308], [1.624, 3.633, 7.157], [0.509, 6.542, 10.95], [0.603, 10.291, 11.76], [5.227, 0.574, 5.895], [8.282, 8.384, 11.254], [0.638, 4.596, 6.292], [6.786, 4.508, 16.66], [5.017, 7.252, 7.508], [10.84, 9.77, 13.303], [8.134, 4.251, 20.09], [9.304, 4.631, 8.185], [4.519, 5.859, 5.358], [5.155, 7.275, 5.881], [0.322, 10.137, 7.376], [5.26, 8.747, 11.098], [5.534, 0.732, 12.594], [6.736, 7.377, 5.498], [1.373, 9.09, 10.998], [4.384, 8.617, 5.46], [4.37, 9.854, 8.006], [8.465, 5.482, 11.682], [9.823, 3.372, 10.65], [9.979, 5.862, 12.057], [8.979, 3.137, 6.035], [8.738, 0.983, 16.086], [10.008, 3.449, 9.07], [7.872, 1.403, 13.52], [7.063, 7.131, 13.361], [4.623, 2.956, 23.073], [1.408, 9.28, 19.277], [9.866, 1.546, 22.588], [4.625, 1.584, 24.547], [2.876, 4.074, 22.771], [4.519, 2.491, 20.862], [1.124, 2.96, 23.068], [1.012, 5.396, 19.978], [6.404, 1.86, 20.305], [5.405, 0.13, 19.984], [6.371, 1.546, 22.587], [4.621, 6.844, 24.518], [2.972, 0.269, 18.826], [1.615, 5.133, 17.366], [5.4, 8.903, 18.032], [2.878, 9.331, 22.759], [5.701, 7.017, 17.21], [1.012, 7.947, 20.922], [8.123, 4.405, 24.591], [10.262, 7.727, 18.684], [4.62, 4.402, 24.593], [1.126, 8.214, 23.039], [6.371, 5.552, 24.157], [9.872, 4.071, 22.776], [8.059, 5.488, 21.136], [4.629, 9.64, 24.577], [9.876, 0.29, 24.165], [0.835, 7.949, 14.588], [6.371, 4.072, 22.781], [1.125, 4.405, 24.586], [8.126, 8.211, 23.043], [4.776, 0.408, 17.847], [1.122, 6.844, 24.511], [6.369, 6.799, 22.565], [4.643, 2.446, 17.326], [9.723, 6.751, 20.41], [6.38, 9.329, 22.762], [2.875, 6.804, 22.561], [5.334, 5.3, 14.444], [7.91, 9.322, 18.043], [8.12, 1.586, 24.548], [1.127, 9.642, 24.577], [1.125, 1.585, 24.538], [6.585, 8.989, 19.78], [4.627, 8.212, 23.041], [8.12, 6.845, 24.52], [10.028, 1.212, 20.527], [5.015, 7.908, 20.89], [10.354, 1.878, 13.95], [0.982, 2.688, 20.988], [9.867, 6.801, 22.562], [8.13, 9.641, 24.582], [8.348, 2.858, 20.948], [2.717, 7.802, 18.937], [9.24, 4.976, 19.14], [2.875, 5.552, 24.15], [9.684, 2.395, 18.836], [8.12, 2.958, 23.074], [3.243, 3.914, 15.547], [5.955, 5.989, 20.694], [9.873, 5.552, 24.152], [6.569, 6.886, 19.062], [8.075, 0.424, 20.259], [6.378, 0.29, 24.166], [2.879, 1.548, 22.586], [2.651, 6.523, 20.387], [9.876, 9.329, 22.76], [2.879, 0.29, 24.163], [6.7, 1.44, 18.261], [2.686, 1.723, 20.323], [9.206, 8.133, 17.039], [0.361, 4.689, 12.811], [5.128, 3.637, 16.015], [9.252, 0.397, 14.403], [0.244, 2.803, 12.271], [6.821, 5.196, 12.921], [4.173, 8.854, 13.612], [10.01, 6.619, 15.818], [1.911, 2.827, 18.706], [11.042, 4.021, 18.474], [10.084, 9.26, 15.684], [2.414, 6.386, 15.176], [8.252, 9.355, 13.744], [2.265, 9.032, 15.403], [4.167, 5.3, 20.425], [6.594, 3.999, 19.673], [7.62, 6.932, 16.55], [10.32, 10.435, 18.728], [8.569, 0.764, 18.03], [8.58, 5.142, 16.021], [9.828, 4.025, 16.82], [8.204, 8.108, 20.868], [4.258, 5.549, 17.088], [1.334, 1.254, 11.696], [4.419, 10.487, 15.947], [1.308, 0.166, 20.776], [4.646, 7.846, 15.739], [4.097, 6.835, 13.877]]}, "run_times": ["melt and quench of 2 cells with the learned potential PET-MAD, 64 runs (170 atoms): 2,131 to 8,545 s each on 4 vCPUs (AMD EPYC, Intel Xeon).", "r²SCAN relaxation, 128 runs (170 atoms): 104 to 881 s each on 16 vCPUs (AMD EPYC, Intel Xeon).", "HSE06 single point, 3 runs (170 atoms): 659 to 1,040 s each on 16 vCPUs (AMD EPYC, Intel Xeon)."]}